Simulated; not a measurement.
{"formula": "Co3B", "space_group": "Cmcm", "property": "optical response and colour of a metal", "method": {"name": "r²SCAN", "program": "dft", "known_error": "In our tests on 21 metals, its reflectance near 633 nm missed the measured one by 4 percentage points in the median, but by 19 to 28 in copper, TiN and AuAl₂, and in an earlier test by 38 in VN."}, "notes": ["The spectrum is that of independent particles, without local fields or spin–orbit coupling. The free electrons' damping isn't calculated, but taken as 0.1 eV. The transitions between bands are smeared by 0.1 eV, and their lifetimes, which would smooth peaks and dips, are left out.", "A reflectance is a flat surface's at normal incidence, and the colour is that of its mirror reflection in daylight. They and ε are means over polarisations. The film is free-standing and has that mean ε, and the sunlight is AM1.5G. The sphere is far smaller than the wavelength, and a value for a range is a mean over photon energy.", "These are the figures of the magnetic order that is given, and can change much with that order. The plasma energy and colour can be far off if the moments are false.", "The lowest plasmon is taken as the first energy at which ε₁ rises through zero with an ε₂ under 2, or under 5 if that zero is sharp. The strongest peak of energy loss can lie far higher. Over 8 eV ε₁ often grazes zero, so the plasmon can be many eV wide, and another zero could have counted. Its energy hasn't been tested against measurement.", "The remaining notes are on the crystal's structure and ground state.", "r²SCAN puts the magnetic metals Cr, Fe and Co too low in energy beside many of their compounds, so one that has been made can seem unstable, most of all where that element is among its competing phases.", "r²SCAN can give a metal moments that are too large, or that the real one lacks, and can choose the wrong order."], "values": {"unscreened_plasma_energy_of_free_electrons_eV": 5.24, "least_unscreened_plasma_energy_over_polarisations_eV": 4.56, "polarisation_of_plasmon_and_onset": "along a", "lowest_plasmon_eV": 16.63, "interband_onset_eV": null, "reflectance_percent": {"450 nm": 53, "550 nm": 55, "633 nm": 57, "650 nm": 58}, "permittivity_at_633_nm": {"ε1": -3.0, "ε2": 21}, "interband_ε2": {"0.5 eV": 59, "0.75 eV": 51, "1 eV": 42, "1.25 eV": 29, "1.5 eV": 23, "2 eV": 20, "3 eV": 15, "5 eV": 7.2}, "plasmonic_quality_−ε1/ε2_at_633_nm": 0.14, "colour_CIELAB": {"L*": 79, "a*": 1, "b*": 2, "C*": 2}, "sunlight_absorbed_by_an_opaque_piece_percent": 38, "daylight_through_a_10_nm_film_percent": 23, "width_of_hyperbolic_range_eV": 0.0, "absorption_of_a_small_sphere_in_water_um2_per_um3": {"400 to 700 nm": 15, "700 to 1350 nm": 5.0}, "mean_interband_ε2_from_800_to_2500_nm": 40}, "structure": {"cell": {"a": 2.686, "b": 8.27, "c": 6.615}, "sites": [["Co", "4c", 0, 0.0712, 0.25], ["Co", "8f", 0, 0.3639, 0.0601], ["B", "4c", 0, 0.7596, 0.25]], "relaxed_in": "r²SCAN", "starting_structure": "a calculated one from the Alexandria database"}, "ground_state": {"method": "r²SCAN", "program": "dft", "energy_above_hull_meV_per_atom": 44, "magnetic_order": "ferromagnetic"}, "notes_on_the_results": {"notes": ["The free electrons' plasma energy is 5.24 eV (5.9 along a, 5.2 along b and 4.6 along c). The plasmon is given for light polarised along a, where the crystal conducts best. That polarisation's ε₁ first rises through zero at 5.98 eV, but with an ε₂ of 4.5 that is too damped to count as a plasmon. With such a loss a zero counts only if its width is under a fifth of its energy, and this one's width is 2.76 eV. The lowest zero that is sharp, or has little loss, is the plasmon at 16.63 eV.", "For light polarised along a, the ε₂ of the transitions between bands is already over 1 at 0.3 eV, the lowest energy that is looked at, so no onset is given. A clear window, in which it stays under 1 just above the plasmon, is looked for only where the plasmon lies under 5 eV.", "At 633 nm, depending on the polarisation, it reflects 58% along a, 59% along b and 56% along c, a contrast of 3 points.", "The absorption of a small sphere of it in water has no strong, clear peak between 0.5 and 5 eV, but rises to 73 μm² per μm³ by 5 eV. The sphere's plasmon needs ε₁ near −3.5 and a small ε₂.", "From 5.98 eV to 8 eV, the highest that is looked at, ε₁ is negative for one polarisation and positive for another, and that is the widest of several such stretches. But to count as hyperbolic it has to be larger in size than ε₂ in both, and no such range is 0.05 eV wide. Within that stretch it comes nearest at 7.44 eV, where ε is 1.4 + 5.2i along a, −1.9 + 5.8i along b and −2.2 + 5.5i along c.", "The remaining notes are on the crystal's structure and ground state.", "Another structure of this formula, a measured one (COD 1008999) in space group Pnma, lies 8 meV per atom below the crystal."]}, "run_times": {"this_property": ["r²SCAN single point with independent-particle optics (8 atoms, 1,176 k-points, 57 empty bands, spin-polarised): 25 min on 16 vCPUs (AMD EPYC)."]}}